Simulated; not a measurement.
{"formula": "AuAlS2", "space_group": "Cc", "property": "orbital make-up of the electronic states", "method": {"name": "r²SCAN, with Löwdin's projections of the states", "program": "our DFT code", "known_error": "In our tests on 61 crystals, our DFT code and VASP agreed within 0.05 eV on a centre and 1 point on a share nine times in ten, but another choice of orbitals often changes a share by 10 to 60% of itself, and typically moves a centre by 0.1 eV, or by 0.3 for an early metal's d and 0.7 for a metal's p."}, "notes": ["Our DFT code projects the states on free atoms' orbitals, made orthogonal by Löwdin's method, and our own script averages over energy, so counts and shares are approximate.", "A shell's centre is the mean energy of the middle 80% of its filled states, over all its element's atoms, and its marks are the means around their 10% and 90% points. Its count includes its share of the bonds, so a formally empty shell has one too.", "Energies are from the valence-band top, and states are counted down to −12 eV, or −17 for Al 3p and S 3p. A shell may have gaps between its marks, so its centre is a mean and needn't be a level. Weight in a distant band can pull a mark far out, and the centre too.", "The shares of the highest filled and the lowest empty state are means over any states that are degenerate with them. Those within 0.3 eV can differ, since a flatter band nearby can outweigh that state.", "These states are calculated without spin–orbit coupling, which would split Au 5d.", "The remaining notes are on the crystal's structure and ground state.", "The gap in r²SCAN is typically 20 to 30% too narrow, by our tests.", "With spin–orbit coupling a gap in r²SCAN is usually too narrow, so it needn't be nearer the real one than the gap without."], "caution": "Some of these results are doubtful; see the notes after them.", "values": {"filled_shells": {"Au 5d": {"electrons_per_atom": 9.6, "centre_eV": -3.49, "lower_mark_eV": -5.4, "upper_mark_eV": -1.8}, "Al 3p": {"electrons_per_atom": 1.6, "centre_eV": null, "lower_mark_eV": null, "upper_mark_eV": -2.4}, "S 3p": {"electrons_per_atom": 4.7, "centre_eV": -3.63, "lower_mark_eV": -6.4, "upper_mark_eV": -1.5}}, "shares_within_0.3_eV_of_the_valence_band_top_percent": {"Au 5d": 46, "S 3p": 31, "Al 3p": 1, "the rest": 22}, "shares_within_0.3_eV_of_the_conduction_band_bottom_percent": {"Al 3p": 33, "S 3p": 9, "Au 5d": 3, "the rest": 55}, "shares_of_the_highest_filled_state_percent": {"Au 5d": 46, "S 3p": 32, "the rest": 22}, "shares_of_the_lowest_empty_state_percent": {"Al 3p": 38, "S 3p": 7, "Au 5d": 2, "the rest": 54}}, "structure": {"cell": {"a": 8.573, "b": 8.723, "c": 6.221, "beta": 131.4}, "sites": [["Au", "4a", 0, 0.0078, 0], ["Al", "4a", 0.0993, 0.3806, 0.4809], ["S", "4a", 0.1665, 0.3824, 0.1833], ["S", "4a", 0.265, 0.171, 0.7728]], "relaxed_in": "r²SCAN", "starting_structure": "a calculated one from the Alexandria database"}, "ground_state": {"method": "r²SCAN", "program": "our DFT code", "energy_above_hull_meV_per_atom": 70, "magnetic_order": "none"}, "notes_on_the_results": {"notes": ["Part of Al 3p lies far down, among the s bands, which pull its lower mark down to −13.8 eV, and can pull its centre too, which comes out at −7.26 eV, so neither is given as a value.", "The rest of the states lies in shells that aren't named, such as most elements' outer s, or in no orbital, as between the atoms. At the conduction-band bottom it is so large that the named shells are a poor description. Most metals' empty p shells aren't projected on, so their neighbours' counts and shares take in part of that weight.", "The remaining notes are on the crystal's structure and ground state.", "The crystal lies 70 meV per atom above another structure of this formula, one from OQMD in space group R-3m."]}, "run_times": {"this_property": ["Our DFT code, r²SCAN single point with density of states (8 atoms, 150 k-points, 1,452-point k-mesh for the density of states): 47 s on 16 vCPUs (Intel Xeon)."]}}